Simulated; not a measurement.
{"formula": "CuInGeSe4", "space_group": "I-4", "property": "surface energy and band edges", "of": {"face": "(0 0 1)", "terminations": ["half a plane of Ge, with 2 Se at 1.20 Å beneath it as cut", "half a plane of Ge, with 2 Se at 1.20 Å beneath it as cut"]}, "method": {"name": "r²SCAN+rVV10 on a slab, with HSE06 for the band edges that are marked so", "program": "dft", "known_error": "In our tests on ten faces, ionisation energies were on average 0.4 eV off in HSE06 and 0.8 in r²SCAN, and up to 1.1 and 1.7 too low (MgO), and seven faces' affinities 0.3 and 0.4 eV off on average, and up to 0.9 and 1.2; the surface energy is untested."}, "notes": ["The cut leaves half of one plane on each side, and a face that ends in a whole plane can have very different values.", "The cut breaks 6.1 Ge–Se (2.38 Å) bonds per nm², for the two new faces together.", "The slab's two sides end in the same planes, but their atoms may lie differently, so its energy and stress are their means, and any pair of numbers has one for each.", "The slab is bare and stoichiometric. A learned potential (PET-OMat) chose its cut and starting positions, from which r²SCAN+rVV10 relaxed it, with its middle held. A reconstruction may have been missed.", "The remaining notes are on the crystal's structure and ground state.", "r²SCAN+rVV10 puts Cu's and Ag's filled d levels too high, so such a compound's gap is typically 0.6 to 1.1 eV too narrow, and can close."], "caution": "Some of these results are doubtful; see the notes after them.", "structure": {"cell": {"a": 5.744, "c": 10.655}, "sites": [["Cu", "2a", 0, 0, 0], ["In", "2b", 0, 0, 0.5], ["Ge", "2c", 0, 0.5, 0.25], ["Se", "8g", 0.2372, 0.232, 0.137]], "relaxed_in": "r²SCAN+rVV10", "starting_structure": "a calculated one from the Materials Project", "slab": {"atoms": 56, "thickness_A": 21.3, "surface_cell": {"a": 5.74, "b": 11.49, "gamma": 90.0}}}, "values": {"mean_surface_energy_J_per_m2": 0.6, "ionisation_energy_eV": [5.41, 5.43], "electron_affinity_eV": [4.37, 4.39], "ionisation_energy_hse06_eV": [5.8, 5.82], "electron_affinity_hse06_eV": [4.06, 4.09], "mean_tensile_surface_stress_averaged_over_directions_N_per_m": 0.9, "outer_atoms_move_out_from_slab_middle_A": [{"Ge": -0.62}, {"Ge": -0.63}]}, "ground_state": {"method": "r²SCAN+rVV10", "program": "dft", "energy_above_hull_meV_per_atom": 0, "magnetic_order": "none"}, "notes_on_the_results": {"notes": ["Relaxing forms new Se–Se bonds of 2.46 Å.", "It moves Ge atoms by up to 1.5 Å, so the values are of a face that has rearranged, and may no longer end as it was cut.", "Another cut of this face gives 0.62 J/m², as the mean of its two sides."]}, "run_times": {"this_property": ["The learned potential PET-OMat, first guess at the structure, which DFT may not use (7 atoms): 10 s on 4 vCPUs (AMD EPYC).", "The learned potential PET-OMat, screening and relaxations of candidate slabs, 3 runs (at most 128 atoms): from 49 s (1 face) to 5.8 min (13 faces) on 16 vCPUs (AMD EPYC), summing to 8.1 min.", "r²SCAN+rVV10 relaxation in a fixed cell, 9 runs (cell with vacuum): from 21 s (21 atoms, 9 k-points, 5 steps) to 5.3 min (56 atoms, 21 k-points, 7 steps) on 16 vCPUs (AMD EPYC), summing to 15 min.", "r²SCAN+rVV10 single point, 22 runs: from 17 s (28 atoms, 16 k-points, cell with vacuum) to 5.0 min (56 atoms, 50 k-points, cell with vacuum) on 16 vCPUs (AMD EPYC), summing to 29 min.", "r²SCAN+rVV10 single point, 7 runs: from 15 s (7 atoms, 60 k-points) to 47 s (28 atoms, 6 k-points, cell with vacuum) on 4 vCPUs (AMD EPYC), summing to 3.0 min.", "r²SCAN+rVV10 single point with band energies, 3 runs (cell with vacuum): from 71 s (28 atoms, 16 k-points, bands at 38 k-points) to 2.4 min (56 atoms, 8 k-points, bands at 22 k-points) on 16 vCPUs (AMD EPYC), summing to 4.9 min.", "r²SCAN+rVV10 single point with band energies, 2 runs (7 atoms, bands at 1 k-point): 10 s (4×4×4 k-mesh) and 11 s (5×5×5 k-mesh) on 4 vCPUs (AMD EPYC).", "HSE06 single point with band energies (7 atoms, 5×5×5 k-mesh, bands at 2 k-points): 23 s on 16 vCPUs (AMD EPYC).", "HSE06 single point, 4 runs (cell with vacuum): from 53 s (21 atoms, 9 k-points) to 9.2 min (42 atoms, 8 k-points) on 16 vCPUs (AMD EPYC), summing to 15 min.", "Together these used 19 vCPU-hours.", "These runs were for 5 cuts of its faces together."]}}